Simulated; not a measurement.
{"formula": "ZnIn2", "space_group": "I4/mcm", "property": "orbital make-up of the electronic states", "method": {"name": "r²SCAN, with Löwdin's projections of the states", "program": "our DFT code", "known_error": "In our tests on 61 crystals, our DFT code and VASP agreed within 0.05 eV on a centre and 1 point on a share nine times in ten, but another choice of orbitals often changes a share by 10 to 60% of itself, and typically moves a centre by 0.1 eV, or by 0.3 for an early metal's d and 0.7 for a metal's p."}, "notes": ["Our DFT code projects the states on free atoms' orbitals, made orthogonal by Löwdin's method, and our own script averages over energy, so counts and shares are approximate.", "A shell's centre is the mean energy of the middle 80% of its filled states, over all its element's atoms, and its marks are the means around their 10% and 90% points. Its count includes its share of the bonds, so a formally empty shell has one too.", "In our tests against measurement (in arXiv:1505.05245 and arXiv:2007.11150), r²SCAN put the d states of Zn and Cd 1.6 to 3.2 eV too high.", "Energies are from the Fermi level, and states are counted down to −17 eV. A shell may have gaps between its marks, so its centre is a mean and needn't be a level. Weight in a distant band can pull a mark far out, and the centre too.", "Densities of states are of both spins, and are converged to about 5%, except beside narrow peaks and in dips. Those at the Fermi level are averaged over about 0.1 eV, so beside a steep edge they take in its tail.", "The rest of the states lies in shells that aren't named, such as most elements' outer s, or in no orbital, as between the atoms. Most metals' empty p shells aren't projected on, so their neighbours' counts and shares take in part of that weight.", "These states are calculated without spin–orbit coupling, which would split In 5p."], "structure": {"cell": {"a": 7.106, "c": 5.25}, "sites": [["Zn", "4a", 0, 0, 0.25], ["In", "8h", 0.1556, 0.6556, 0]], "relaxed_in": "r²SCAN", "starting_structure": "a calculated one from the Alexandria database"}, "values": {"filled_shells": {"Zn 3d": {"electrons_per_atom": 10.0, "centre_eV": -7.84, "lower_mark_eV": -8.2, "upper_mark_eV": -7.5}, "In 5s": {"electrons_per_atom": 1.4, "centre_eV": -4.79, "lower_mark_eV": -8.7, "upper_mark_eV": -1.1}, "In 5p": {"electrons_per_atom": 2.1, "centre_eV": -3.7, "lower_mark_eV": -8.1, "upper_mark_eV": -0.6}}, "states_at_the_fermi_level_per_eV_per_atom": 0.37, "mean_states_per_eV_per_atom_in_ranges_from_the_fermi_level": {"−1.5 to 0 eV": 0.38, "−0.3 to 0 eV": 0.35, "0 to 0.3 eV": 0.41, "0 to 1.5 eV": 0.38}, "shares_at_the_fermi_level_percent": {"In 5p": 60, "In 5s": 22, "Zn 3d": 1, "the rest": 17}, "states_at_the_fermi_level_per_eV_per_atom_of_its_element": {"Zn 3d": 0.01, "In 5s": 0.13, "In 5p": 0.33}}, "ground_state": {"method": "r²SCAN", "program": "our DFT code", "energy_above_hull_meV_per_atom": 38, "magnetic_order": "none"}, "notes_on_the_results": {"notes": ["Within 1.5 eV of the Fermi level the density of states, per eV and atom and averaged over about 0.1 eV, is highest (0.43) at −1.05 eV. Within 1.5 eV of the Fermi level it is lowest (0.33) at the lower end of that range.", "The remaining notes are on the crystal's structure and ground state.", "The crystal lies 38 meV per atom above another structure of this formula, one from Alexandria in space group Fm-3m."]}, "run_times": {"this_property": ["Our DFT code, r²SCAN single point with density of states (6 atoms, 9×9×9 k-mesh, 16×16×16 k-mesh for the density of states): 14 s on 16 vCPUs (AMD EPYC)."]}}